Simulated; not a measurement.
{"formula": "CdZn3Al8S16", "space_group": "R3m", "property": "orbital make-up of the electronic states", "method": {"name": "r²SCAN, with Löwdin's projections of the states", "program": "our DFT code", "known_error": "In our tests on 61 crystals, our DFT code and VASP agreed within 0.05 eV on a centre and 1 point on a share nine times in ten, but another choice of orbitals often changes a share by 10 to 60% of itself, and typically moves a centre by 0.1 eV, or by 0.3 for an early metal's d and 0.7 for a metal's p."}, "notes": ["Our DFT code projects the states on free atoms' orbitals, made orthogonal by Löwdin's method, and our own script averages over energy, so counts and shares are approximate.", "A shell's centre is the mean energy of the middle 80% of its filled states, over all its element's atoms, and its marks are the means around their 10% and 90% points. Its count includes its share of the bonds, so a formally empty shell has one too.", "In our tests against measurement (in arXiv:1505.05245 and arXiv:2007.11150), r²SCAN put the d states of Zn and Cd 1.6 to 3.2 eV too high.", "Energies are from the valence-band top, and states are counted down to −17 eV. A shell may have gaps between its marks, so its centre is a mean and needn't be a level. Weight in a distant band can pull a mark far out, and the centre too.", "The shares of the highest filled and the lowest empty state are means over any states that are degenerate with them. Those within 0.3 eV can differ, since a flatter band nearby can outweigh that state.", "The remaining notes are on the crystal's structure and ground state.", "The gap in r²SCAN is typically 20 to 30% too narrow, by our tests."], "caution": "Some of these results are doubtful; see the notes after them.", "values": {"filled_shells": {"Cd 4d": {"electrons_per_atom": 10.0, "centre_eV": -7.72, "lower_mark_eV": -7.9, "upper_mark_eV": -6.8}, "Zn 3d": {"electrons_per_atom": 10.0, "centre_eV": -6.13, "lower_mark_eV": -6.4, "upper_mark_eV": -5.1}, "Al 3p": {"electrons_per_atom": 1.7, "centre_eV": null, "lower_mark_eV": null, "upper_mark_eV": -1.5}, "S 3p": {"electrons_per_atom": 4.8, "centre_eV": -2.42, "lower_mark_eV": -5.4, "upper_mark_eV": -0.5}}, "shares_within_0.3_eV_of_the_valence_band_top_percent": {"S 3p": 91, "Al 3p": 4, "Zn 3d": 1, "Cd 4d": 1, "the rest": 3}, "shares_within_0.3_eV_of_the_conduction_band_bottom_percent": {"S 3p": 23, "Al 3p": 2, "the rest": 75}, "shares_of_the_highest_filled_state_percent": {"S 3p": 91, "Al 3p": 5, "Cd 4d": 1, "Zn 3d": 1, "the rest": 2}, "shares_of_the_lowest_empty_state_percent": {"S 3p": 25, "the rest": 75}}, "structure": {"cell": {"a": 7.134, "c": 34.959}, "sites": [["Cd", "3a", 0, 0, -0.0008], ["Zn", "3a", 0, 0, 0.1246], ["Zn", "3a", 0, 0, 0.4998], ["Zn", "3a", 0, 0, 0.6251], ["Al", "3a", 0, 0, 0.3125], ["Al", "3a", 0, 0, 0.8125], ["Al", "9b", 0.1662, 0.8338, 0.3966], ["Al", "9b", 0.1673, 0.8327, 0.8948], ["S", "3a", 0, 0, 0.1917], ["S", "3a", 0, 0, 0.4338], ["S", "3a", 0, 0, 0.6925], ["S", "3a", 0, 0, 0.929], ["S", "9b", 0.1538, 0.8462, 0.269], ["S", "9b", 0.154, 0.846, 0.7693], ["S", "9b", 0.1787, 0.8213, 0.5217], ["S", "9b", 0.1854, 0.8146, 0.0237]], "relaxed_in": "r²SCAN", "starting_structure": "a calculated one from the Materials Project"}, "ground_state": {"method": "r²SCAN", "program": "our DFT code", "energy_above_hull_meV_per_atom": 10, "magnetic_order": "none"}, "notes_on_the_results": {"notes": ["Part of Al 3p lies far down, among the s bands, which pull its lower mark down to −13.1 eV, and can pull its centre too, which comes out at −6.63 eV, so neither is given as a value.", "The rest of the states lies in shells that aren't named, such as most elements' outer s, or in no orbital, as between the atoms. At the conduction-band bottom it is so large that the named shells are a poor description. Most metals' empty p shells aren't projected on, so their neighbours' counts and shares take in part of that weight."]}, "run_times": {"this_property": ["Our DFT code, r²SCAN single point with density of states (28 atoms, 4×4×4 k-mesh, 9×9×9 k-mesh for the density of states): 2.5 min on 16 vCPUs (Intel Xeon)."]}}